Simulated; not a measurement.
{"formula": "Cu9Fe9S16", "space_group": "P-42m", "property": "plasma frequency and Fermi velocity", "method": {"name": "r²SCAN", "program": "The DFT code and BoltzTraP2 26.3.1", "known_error": "In our tests on 28 metals, its plasma frequencies missed the measured ones by 13% in the median and were mostly too high, most of all in the magnets Fe and FeSn, at 1.7 and 2.6 times the measured."}, "notes": ["BoltzTraP2 interpolated the bands from 176 irreducible k-points. The sums over the Fermi surface are at 300 K, without spin–orbit coupling, averaged over magnetic domains. The plasma frequency is Drude's, unscreened. All electrons are taken to have one mean free path λ, which isn't calculated. Correlations that make electrons heavier are left out.", "These are the figures of the magnetic order that is given, and can change much with that order.", "The remaining notes are on the crystal's structure and ground state.", "In square sheets of Fe in tetrahedra, r²SCAN gives moments that are too large, and often a gap. Real crystals with such sheets are mostly metals, with smaller moments or, as in FeSe and LiFeAs, no magnetic order.", "r²SCAN can give a metal moments that are too large, or that the real one lacks, and can choose the wrong order."], "caution": "The crystal's structure or ground state is in some doubt; see the notes after the results.", "values": {"plasma_frequency_eV": 0.47, "rms_fermi_velocity_1e5_m_per_s": 0.68, "resistivity_times_mean_free_path_1e-16_ohm_m2": 171, "lowest_plasma_frequency_eV": 0.43, "highest_plasma_frequency_eV": 0.53, "resistivity_times_mean_free_path_along_best_axis_1e-16_ohm_m2": 139, "resistivity_times_mean_free_path_along_worst_axis_1e-16_ohm_m2": 194, "spin_polarisation_of_current_percent": 65}, "structure": {"cell": {"a": 10.511, "c": 5.37}, "sites": [["Cu", "1a", 0, 0, 0], ["Cu", "4j", 0.2428, 0.5, 0.5], ["Cu", "4n", 0.2516, 0.2516, 0.0109], ["Fe", "1b", 0.5, 0.5, 0.5], ["Fe", "1c", 0, 0, 0.5], ["Fe", "1d", 0.5, 0.5, 0], ["Fe", "2e", 0.5, 0, 0], ["Fe", "4k", 0.2581, 0, 0.5], ["S", "4n", 0.1272, 0.1272, 0.7434], ["S", "4n", 0.3754, 0.3754, 0.7486], ["S", "8o", 0.1232, 0.3752, 0.2436]], "relaxed_in": "r²SCAN", "starting_structure": "a measured one from the Crystallography Open Database"}, "ground_state": {"method": "r²SCAN", "program": "dft", "energy_above_hull_meV_per_atom": 32, "magnetic_order": "ferrimagnetic", "kind_of_order_is_decided_in_this_method": false}, "notes_on_the_results": {"notes": ["The plasma frequency is 0.43 eV in the ab plane and 0.53 along c, with a root mean square of 0.47.", "The resistivity times λ is 194 × 10⁻¹⁶ Ω m² in the ab plane and 139 along c, with a harmonic mean of 171.", "The mean plasma frequency is 0.43 eV for the majority spin and 0.19 eV for the minority spin, which add in squares. In these sums the two spins have 0.23 and 0.08 states per eV and atom, with root-mean-square velocities of 0.73 and 0.55 × 10⁵ m/s. With one relaxation time, the current's spin polarisation is 65%, in favour of the majority spin.", "The remaining notes are on the crystal's structure and ground state.", "The magnetic order is undecided, since the lowest states are too close to rank with confidence.", "In its magnetic order, a distortion strains the crystal by up to 0.6% and shifts atoms by up to 0.03 Å, which is averaged out in the structure that is given."]}, "run_times": {"this_property": ["r²SCAN single point with band energies, 7 runs (34 atoms, 160 k-points, spin-polarised): from 4.1 min (bands at 36 k-points) to 7.6 min (bands at 160 k-points) on 16 vCPUs (AMD EPYC), summing to 41 min.", "BoltzTraP2, band interpolation and Boltzmann transport, 3 runs (34 atoms, 16 bands): from 3 s (36 irreducible k-points) to 3 s (176 irreducible k-points) on 4 vCPUs (AMD EPYC), summing to 9 s.", "Together these used 11 vCPU-hours."]}}